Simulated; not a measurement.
{"formula": "Zr5In2C3", "space_group": "R-3m", "property": "surface energy and work function", "of": {"face": "(0 0 0 1)", "terminations": ["Zr, with C at 1.15 Å beneath it as cut", "In, with Zr at 2.51 Å and C at 3.75 Å beneath it as cut"]}, "method": {"name": "r²SCAN on a slab", "program": "dft", "known_error": "In our r²SCAN tests, work functions were 0.2 eV too low on average and up to 0.7 (37 faces of 16 crystals), and five elements' mean surface energies within 21% of measurement; compounds' are untested."}, "notes": ["The surface stress is rough: in our test on one face of a metal, it went from 0.8 to 1.9 N/m with the mesh and the thickness.", "The cut breaks 30.6 Zr–In (3.19 Å) bonds per nm², for the two new faces together.", "The slab's two sides differ, so its energy and stress are their means, and any pair of numbers is in the order of the terminations.", "The slab is bare and stoichiometric. A learned potential (PET-OMat) chose its cut and starting positions, from which r²SCAN relaxed it, with its middle held. A reconstruction may have been missed, and no other thickness was tried."], "values": {"mean_surface_energy_J_per_m2": 1.7, "work_function_eV": [4.5, 4.26], "mean_tensile_surface_stress_averaged_over_directions_N_per_m": 1.9, "outer_atoms_move_out_from_slab_middle_A": [{"Zr": -0.03}, {"In": -0.01}]}, "structure": {"cell": {"a": 3.364, "c": 53.093}, "sites": [["Zr", "3a", 0, 0, 0], ["Zr", "6c", 0, 0, 0.1901], ["Zr", "6c", 0, 0, 0.2849], ["In", "6c", 0, 0, 0.096], ["C", "3b", 0, 0, 0.5], ["C", "6c", 0, 0, 0.36]], "relaxed_in": "r²SCAN", "starting_structure": "a calculated one, made by putting other elements into a structure from the Materials Project or the Crystallography Open Database and relaxing it with the learned potential PET-OMat", "slab": {"atoms": 10, "thickness_A": 17.7, "surface_cell": {"a": 3.36, "b": 3.36, "gamma": 120.0}}}, "ground_state": {"method": "r²SCAN", "program": "dft", "energy_above_hull_meV_per_atom": 0, "magnetic_order": "none"}, "notes_on_the_results": {"notes": ["Another cut of this face gives 1.75 J/m², as the mean of its two sides."]}, "run_times": {"this_property": ["The learned potential PET-OMat, first guess at the structure, which DFT may not use (10 atoms): 9 s on 4 vCPUs (AMD EPYC).", "The learned potential PET-OMat, screening and relaxations of candidate slabs, 3 runs (at most 112 atoms): from 55 s (1 face) to 4.8 min (14 faces) on 16 vCPUs, summing to 7.4 min.", "r²SCAN relaxation in a fixed cell, 2 runs (10 atoms, 121 k-points, cell with vacuum, 4 steps): 18 to 38 s each on 4 vCPUs (Intel Xeon).", "r²SCAN relaxation in a fixed cell, 2 runs (40 atoms, 33 k-points, cell with vacuum, 5 steps): 36 s to 2.2 min each on 16 vCPUs (AMD EPYC).", "r²SCAN single point, 5 runs (10 atoms): from 15 s (289 k-points, cell with vacuum) to 3.2 min (1,564 k-points) on 4 vCPUs, summing to 6.8 min.", "r²SCAN single point, 2 runs (40 atoms, 68 k-points, cell with vacuum): 88 s to 2.2 min each on 16 vCPUs (AMD EPYC).", "Together these used 4.2 vCPU-hours.", "These runs were for 4 cuts of its faces together."]}}